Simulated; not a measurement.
{"formula": "Sr4CrNb3O12", "space_group": "Im-3m", "property": "optical response and colour of a metal", "method": {"name": "r²SCAN+U (U = 1 eV on Cr)", "program": "dft", "known_error": "In our tests on 21 metals, its reflectance near 633 nm missed the measured one by 4 percentage points in the median, but by 19 to 28 in copper, TiN and AuAl₂, and in an earlier test by 38 in VN."}, "notes": ["The spectrum is that of independent particles, without local fields or spin–orbit coupling. The free electrons' damping isn't calculated, but taken as 0.1 eV. The transitions between bands are smeared by 0.1 eV, and their lifetimes, which would smooth peaks and dips, are left out.", "A reflectance is a flat surface's at normal incidence, and the colour is that of its mirror reflection in daylight. They and ε are means over polarisations. The film is free-standing and has that mean ε, and the sunlight is AM1.5G. The sphere is far smaller than the wavelength, and a value for a range is a mean over photon energy. The dip is the lowest clear local minimum from 390 to 750 nm, and its place is only rough.", "These are the figures of the magnetic order that is given, and can change much with that order. The plasma energy and colour can be far off if the moments are false.", "The lowest plasmon is taken as the first energy at which ε₁ rises through zero with an ε₂ under 2, or under 5 if that zero is sharp. The strongest peak of energy loss can lie far higher.", "The remaining notes are on the crystal's structure and ground state.", "r²SCAN+U can choose the wrong magnetic order, or give one to a crystal that really has none."], "caution": "The crystal's structure or ground state is in some doubt; see the notes after the results.", "values": {"unscreened_plasma_energy_of_free_electrons_eV": 2.42, "lowest_plasmon_eV": 1.52, "interband_onset_eV": null, "width_of_clear_window_above_plasmon_eV": 1.49, "reflectance_percent": {"450 nm": 14, "550 nm": 9, "633 nm": 5, "650 nm": 4}, "permittivity_at_633_nm": {"ε1": 2.4, "ε2": 0.3}, "dip_in_reflectance": {"wavelength_nm": 710, "reflectance_percent": 2}, "interband_ε2": {"0.5 eV": 0.78, "0.75 eV": 13, "1 eV": 6.7, "1.25 eV": 2.3, "1.5 eV": 1.0, "2 eV": 0.19, "3 eV": 0.82, "5 eV": 3.3}, "colour_CIELAB": {"L*": 35, "a*": -3, "b*": -16, "C*": 16}, "sunlight_absorbed_by_an_opaque_piece_percent": 74, "daylight_through_a_10_nm_film_percent": 95, "absorption_of_a_small_sphere_in_water_um2_per_um3": {"400 to 700 nm": 1.7, "700 to 1350 nm": 21}, "mean_interband_ε2_from_800_to_2500_nm": 5.4}, "structure": {"cell": {"a": 7.994}, "sites": [["Sr", "8c", 0.25, 0.25, 0.25], ["Cr", "2a", 0, 0, 0], ["Nb", "6b", 0, 0.5, 0.5], ["O", "12d", 0.25, 0, 0.5], ["O", "12e", 0.2496, 0, 0]], "relaxed_in": "r²SCAN+U (U = 1 eV on Cr)", "starting_structure": "a calculated one from the Alexandria database"}, "ground_state": {"method": "r²SCAN+U", "program": "dft", "energy_above_hull_meV_per_atom": 27, "magnetic_order": "ferrimagnetic"}, "notes_on_the_results": {"notes": ["The mean ε₁ first rises through zero at 0.63 eV, but with an ε₂ of 8.9 that is too damped to count as a plasmon. The lowest zero that is sharp, or has little loss, is the plasmon at 1.52 eV.", "Up to 8 eV, the mean ε₂ of the transitions between bands has local peaks of 13 at 0.8 eV, 5.3 at 3.2 eV and 6.7 at 6.2 eV. It is already over 1 at 0.3 eV, the lowest energy that is looked at, so no onset is given. But it falls under 1 higher up. Counting only energies below 5 eV, it stays there longest from 1.51 eV, and that stretch ends at 3.01 eV. It stays under 1 from the plasmon up to 3.01 eV, which is a clear window of 1.49 eV.", "Between 0.5 and 5 eV, a small sphere of it in water absorbs with its most prominent peak at 1.26 eV, where its cross-section for each volume is 47 μm² per μm³ and ε is −2.5 + 2.5i. The sphere's plasmon needs ε₁ near −3.5 and a small ε₂.", "The remaining notes are on the crystal's structure and ground state.", "The lowest calculated mixture of competing phases rests on the fitted energy of Cr, with which that metal's compounds are usually off by 0.1 eV for each of its atoms, and seldom by over 0.3. Alloys and other metal-rich compounds of Cr are left out in r²SCAN+U, and one of them might lower the mixture.", "The ground state's Fermi level lies about 1.0 eV above a gap of about 1.5 eV, with 2 electrons between them for every 20 atoms.", "The crystal comes out as a metal with its U, which suits insulators: a U favours moments, and an order of charges or orbitals that would open a gap can be missed."]}, "run_times": {"this_property": ["r²SCAN+U single point with independent-particle optics (20 atoms, 7×7×7 k-mesh, 204 bands, k·p interpolation between the k-points, spin-polarised): 50 s on 16 vCPUs (AMD EPYC)."]}}